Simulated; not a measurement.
{"formula": "MoNi2Pt2", "space_group": "C2/m", "property": "optical response and colour of a metal", "method": {"name": "r²SCAN", "program": "dft", "known_error": "In our tests on 21 metals, its reflectance near 633 nm missed the measured one by 4 percentage points in the median, but by 19 to 28 in copper, TiN and AuAl₂, and in an earlier test by 38 in VN."}, "notes": ["The spectrum is that of independent particles, without local fields or spin–orbit coupling. The free electrons' damping isn't calculated, but taken as 0.1 eV. The transitions between bands are smeared by 0.1 eV, and their lifetimes, which would smooth peaks and dips, are left out.", "A reflectance is a flat surface's at normal incidence, and the colour is that of its mirror reflection in daylight. They and ε are means over polarisations. The film is free-standing and has that mean ε, and the sunlight is AM1.5G. The sphere is far smaller than the wavelength, and a value for a range is a mean over photon energy.", "The lowest plasmon is taken as the first energy at which ε₁ rises through zero with an ε₂ under 2, or under 5 if that zero is sharp."], "structure": {"cell": {"a": 8.289, "b": 3.737, "c": 5.952, "beta": 133.5}, "sites": [["Mo", "2a", 0, 0, 0], ["Ni", "4i", 0.3903, 0, 0.1855], ["Pt", "4i", 0.2051, 0, 0.6136]], "relaxed_in": "r²SCAN", "starting_structure": "a calculated one from the Alexandria database"}, "values": {"unscreened_plasma_energy_of_free_electrons_eV": 3.77, "least_unscreened_plasma_energy_over_polarisations_eV": 3.19, "polarisation_of_plasmon_and_onset": "in the direction in which the crystal conducts best", "lowest_plasmon_eV": null, "interband_onset_eV": null, "reflectance_percent": {"450 nm": 69, "550 nm": 69, "633 nm": 67, "650 nm": 67}, "permittivity_at_633_nm": {"ε1": -2.2, "ε2": 47}, "interband_ε2": {"0.5 eV": 77, "0.75 eV": 60, "1 eV": 57, "1.25 eV": 57, "1.5 eV": 57, "2 eV": 47, "3 eV": 22, "5 eV": 6.9}, "plasmonic_quality_−ε1/ε2_at_633_nm": 0.05, "colour_CIELAB": {"L*": 87, "a*": -1, "b*": 0, "C*": 1}, "sunlight_absorbed_by_an_opaque_piece_percent": 32, "daylight_through_a_10_nm_film_percent": 8, "width_of_hyperbolic_range_eV": 0.0, "absorption_of_a_small_sphere_in_water_um2_per_um3": {"400 to 700 nm": 7.3, "700 to 1350 nm": 2.3}, "mean_interband_ε2_from_800_to_2500_nm": 60}, "ground_state": {"method": "r²SCAN", "program": "dft", "energy_above_hull_meV_per_atom": 30, "magnetic_order": "none"}, "notes_on_the_results": {"notes": ["The free electrons' plasma energy is 3.77 eV (4.1 along b, 3.9 at 7° from a and 3.2 nearly perpendicular to the ab plane). The plasmon is given for light polarised in the direction in which the crystal conducts best. That polarisation's ε₁ first rises through zero at 0.58 eV, but with an ε₂ of 67 that is too damped to count as a plasmon. That polarisation has no plasmon up to 24 eV.", "For light polarised in the direction in which the crystal conducts best, the ε₂ of the transitions between bands is already over 1 at 0.3 eV, the lowest energy that is looked at, so no onset is given.", "At 633 nm, by axis, ε is −14 + 52i at 11° from a, −3.7 + 42i along b and 11 + 48i at 55° from c. Depending on the polarisation, the reflectance runs from 64 to 72%, a contrast of 7 points by the unrounded values.", "The absorption of a small sphere of it in water has no strong, clear peak between 0.5 and 5 eV, but rises to 72 μm² per μm³ by 5 eV. The sphere's plasmon needs ε₁ near −3.5 and a small ε₂.", "From 1.47 eV to 2.19 eV, ε₁ is negative for one polarisation and positive for another, and that is the widest of several such stretches. But to count as hyperbolic it has to be larger in size than ε₂ in both, and no such range is 0.05 eV wide. Within that stretch it comes nearest at 1.93 eV, where ε is −13 + 52i at 14° from a and 12 + 48i at 57° from c."]}, "run_times": {"this_property": ["r²SCAN single point with independent-particle optics (5 atoms, 864 k-points, 432-point k-mesh for the optics, 91 bands, k·p interpolation between the k-points): 91 s on 4 vCPUs (AMD EPYC)."]}}